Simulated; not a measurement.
{"formula": "SrMgSn(PO4)2", "space_group": "P-1", "property": "refractive index and optical absorption", "method": {"name": "r²SCAN by independent particles, moved to HSE06's gap, without excitons, local fields, phonons or spin–orbit coupling", "program": "dft", "known_error": "In our tests on 54 crystals with direct gaps over 1.2 eV, it missed the refractive index measured below the gap by 3% on average, while Abbe numbers were about a quarter too high, and absorption near the edge was often only half the measured."}, "notes": ["Coordinates of k are in the reciprocal axes of the conventional cell.", "The remaining notes are on the crystal's structure and ground state.", "The gap in r²SCAN is typically 20 to 30% too narrow, by our tests."], "caution": "The crystal's structure or ground state is in some doubt; see the notes after the results.", "values": {"refractive_index_at_long_wavelengths": 1.72, "electronic_permittivity": 2.95, "refractive_index_at_589_nm": 1.75, "refractive_index_at_589_nm_by_polarisation": {"at 36° from b": 1.73, "at 37° from c": 1.74, "at 36° from a": 1.77}, "birefringence_at_long_wavelengths": 0.038, "birefringence_at_589_nm": 0.047, "abbe_number": 32, "onset_of_direct_absorption_at_1_per_μm_eV": 4.63, "onset_above_band_gap_eV": 0.0, "onset_of_direct_absorption_at_10_per_μm_eV": 4.65, "direct_absorption_at_589_nm_per_μm": 0, "efficiency_of_an_ideal_solar_cell_0.5_μm_thick_by_direct_absorption_percent": 0.0}, "structure": {"cell": {"a": 5.393, "b": 8.337, "c": 9.518, "alpha": 110.28, "beta": 106.14, "gamma": 92.78}, "sites": [["Sr", "2i", 0.1065, 0.2588, 0.5049], ["Mg", "2i", 0.3832, 0.6963, 0.8863], ["Sn", "2i", 0.0182, 0.8381, 0.1218], ["P", "2i", 0.1809, 0.5157, 0.2458], ["P", "2i", 0.4484, 0.9821, 0.7361], ["O", "2i", 0.0517, 0.6019, 0.8995], ["O", "2i", 0.1399, 0.7073, 0.2743], ["O", "2i", 0.1621, 0.4877, 0.3921], ["O", "2i", 0.2394, 0.0436, 0.6328], ["O", "2i", 0.312, 0.0631, 0.3198], ["O", "2i", 0.3126, 0.8277, 0.7532], ["O", "2i", 0.4417, 0.4887, 0.2128], ["O", "2i", 0.4144, 0.8671, 0.0988]], "relaxed_in": "r²SCAN", "starting_structure": "a calculated one from the Alexandria database"}, "ground_state": {"method": "r²SCAN", "program": "dft", "energy_above_hull_meV_per_atom": 45, "magnetic_order": "none"}, "notes_on_the_results": {"notes": ["Every transition is moved up by 0.66 eV, which makes the least direct gap 4.63 eV, as in HSE06. That is also its band gap.", "The transition across r²SCAN's least direct gap, at the zone-boundary point k = (0.5, −0.5, 0), is allowed: its Kane energy 2|p|²/m is 1.88 eV, as a mean over polarisations.", "Some polarisation reaches 1 per μm at 4.63 eV, and at 5.46 eV all of them do, a spread of 0.83 eV. The first polarisation lies at 45° from a and the last at 11° from a, 53° apart.", "Up to 12 eV, the mean ε₂, smoothed, has peaks of 1.3 at 4.8 eV, 3.0 at 6.5 eV, 1.9 at 8.3 eV and 2.3 at 10.1 eV.", "The onsets share the error of HSE06's gap. In our tests on crystals other than halides to which it gave 4 to 6 eV, HSE06 missed 14 measured band gaps by 0.4 eV on average, nearly always too narrow, and 28 edges of absorption by as much, either way.", "The remaining notes are on the crystal's structure and ground state.", "The crystal's relaxation moved far from the starting structure."]}, "run_times": {"this_property": ["HSE06 single point with band energies (26 atoms, 16 k-points, bands at 4 k-points): 34 s on 16 vCPUs (AMD EPYC).", "r²SCAN single point with independent-particle optics, 2 runs (26 atoms, 54 k-points): 24 s (1 k-point for the optics, 56 empty bands) and 5.5 min (91 empty bands) on 16 vCPUs (AMD EPYC).", "Together these used 1.7 vCPU-hours."]}}